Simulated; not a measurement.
{"film": "amorphous In–Ga–Zn oxide (In:Ga:Zn = 1:2:1)", "defect": "one Cl in place of an O", "series": "Cl atoms in place of O in amorphous In–Ga–Zn oxide (In:Ga:Zn = 1:2:1), from site to site", "method": "Plane-wave PAW DFT in our DFT code, at the one k-point (¼, ¼, ¼) and at the film's own fixed lattice. r²SCAN found the structures, with the middle of a smooth cutoff at 330 eV in the searches and then at 540 eV. HSE06, DD-PBE0 and HISS are single points at those structures, at 510 eV. DD-PBE0 has 1/ε∞ = 0.287 of exact exchange, by the film's calculated ε∞, and HISS is a double range-separated hybrid. An even number of electrons was relaxed without spin, and then tested for a lower magnetic state in r²SCAN, but not in the hybrids. \"HSE06, relaxed\" is no single point, but has each structure converged again in HSE06. At each charge DFT relaxed starting structures about the site. Where a first round of those gave a form of the wanted sort, with an even number of electrons, a learned potential proposed more. The lowest form of that sort was taken, which needn't be the lowest in the cell. Where hops were searched, it then settled, step by step, into any lower minimum that it reaches with its charge kept, either over less than 0.2 eV or, if that minimum is no hop away, by a way no higher than its lowest hop. The film wasn't annealed about it. At +1 it's the ion Cl⁻ at the chosen O's site, or within 2.5 Å of it. At −1, r²SCAN searched for a form that traps two further electrons on metals, of which one lies within 4.2 Å of that site or of the ion. Where there is none, or the level (+1/−1) lies over the conduction edge, it's a shallow donor as far as this search shows, and any such trap is at most metastable. Its starts had the ion at or beside its site, so that form and level are for an ion that has had no time to diffuse away. Parting into a neutral vacancy and a distant ion is often lower, and is estimated apart, where both were calculated. That adds the vacancy's formation energy to that of the added ion that is its cell's lowest in r²SCAN, with no interaction or barrier. Charge 0 wasn't searched, since all three traps of one electron that we tested gave it to the band in a larger cell. A formation energy has the Fermi level at the same method's conduction edge, counts Cl from ½Cl₂ and O from ½O₂ at rest, and has Kumagai and Oba's correction for a charge's images. A level (q/q′) is the Fermi level at which those charges' lowest forms tie. Unless they say otherwise, levels are counted from the same method's conduction edge in the perfect cell, with its atoms at rest, so a positive one is in the band. The valence edge is that cell's highest filled level, and a level under it means that the holes would rather be in the band. Two charges' forms may lie at different places, and what is calculated from both then includes the energy of that move. The edges are from a 2×2×2 mesh through Γ. Electrons that spread over more than a quarter of the atoms are the band's, and give no value. Atoms' charges and spins, lengths and harmonic wavenumbers are r²SCAN's, the last with all but the defect's own atoms held. A free energy adds the ideal gases, those atoms' modes and an O₂'s spin states, less the chosen O's three modes for each O of the film that those atoms include or replace, and no other change in the film's vibrations or edges. To see whether the glass itself had relaxed, each of r²SCAN's forms was undone and relaxed, which can miss a gain. A form one hop away wasn't, and may include one. It's the end of a hop that was recorded, and others may end lower. In, Ga and Zn count as bonded to O, F or N within 2.65, 2.35 and 2.5 Å, and to Cl within 0.35 more. Two anions are bonded within 2.1 Å, or 2.3 with Cl. A metal's count of O leaves out an added O₂. Its bond to O is broken or made if it passes that length by 0.15 Å on both sides. Coordinates are in Å from the middle of the defect's anions, or from the O that has most of a lone hole, as are a form's distances to the chosen site and to other forms. The film's change leaves out any atom that is added or taken out, with its bonds.", "film's_making": "The film is modelled by 8 cubic, periodic and stoichiometric cells of 171 atoms, with no surface and no hydrogen of their own. A learned potential cooled each from a melt, at 10 K/ps from 1,900 to 700 K, at no pressure. r²SCAN relaxed the cells to zero pressure, though a cube keeps a shear stress of about 1 GPa, and aged them: it put a vacancy (neutral, and +2) or a proton at each O, or a hydride beside each metal atom, relaxed, undid that and relaxed again, and kept any form that was over 0.04 eV lower with no O–O or metal–metal bond. A wider search can still find lower ones. A sputtered or ALD film isn't made so, and its structure may differ.", "known_errors": "At 30 sites of ten such defects in three compositions, r²SCAN's search was repeated with up to twice the starts and other random shakes. Of their 55 forms, 51 kept their energy within 0.05 eV. The other four differed by 0.3 to 0.5 eV (20 to 35% of r²SCAN's mean gap), two each way, so a search can miss a lower form. The two that fell were among the five traps beside F or Cl, so the level (+1/−1) may well be too high, there by 0.15 eV. In cells four times as large, relaxed again in r²SCAN at the lower cutoff and with no new search, 55 formation energies moved by 0.13 eV, and 39 levels by 0.12 (root mean squares; both about 9% of that gap). Those of charged added O, of two holes and of two trapped electrons moved by up to 0.5. At the same structures, 16 r²SCAN levels differed in VASP by 0.04 eV, and 47 formation energies by 0.08 (root mean squares; 3 and 6% of that gap). At 15 sites this defect's formation energy at +1 was higher there, by 0.13 eV (9%) on average, for a reason that we haven't traced. From each method's conduction edge, 27 two-electron levels of added O, and of N, F or Cl in an O's place, lay on average 0.60 eV higher in r²SCAN than in the RPA with G₀W₀'s edge, and 0.42 higher in HSE06 (20 and 14% of G₀W₀'s gap). DD-PBE0's and HISS's differed from the RPA's by 2 and 4% of it (root mean squares).", "lab_check": "No energy or level of this defect in an amorphous film was compared with a measurement, so those and their trends with composition are unchecked. In crystals, the enthalpies of making ZnCl₂, GaCl₃ and InCl₃ from their metals' oxides and Cl₂, with O₂ given off, were compared with measured ones, at 298 K and with r²SCAN's harmonic modes. HSE06's were 0.06 eV off for each Cl (a root mean square; 25% of these small enthalpies), within our bar of 0.2 eV, r²SCAN's 28%, DD-PBE0's 24% and HISS's 9%. HSE06's changes between metals were off by 12% of the measured changes, within our bar of 50%. None has dispersion, which would lower these open crystals, so errors may cancel there. HSE06's gap of amorphous InGaZnO₄ is 21% under measured ones, and DD-PBE0's and HISS's are 8 to 9% over.", "cell": {"atoms": "In18 Ga36 Zn18 O99", "side_Å": 12.81, "film's_density_g/cm³": 5.66}, "site": "cell 7, site 159 (Ga2Zn), an O that was chosen at random, apart from its cell's others", "that_O_in_the_perfect_film": {"its_metals_(and_how_many_O_each_has)": "Ga at 1.84 Å (5 O), Ga at 1.87 Å (4 O), Zn at 2.33 Å (6 O)", "Bader_charge_e": -1.3, "electron's_potential_energy_over_the_mean_at_O_eV": 0.44, "atoms_within_3.5_Å_of_it_xyz": "O 0.00 0.00 0.00; Ga -1.55 -0.75 -0.65; Ga 0.65 1.22 -1.26; Zn 0.36 -1.66 1.60; O -0.41 2.64 -0.71; O -0.70 -1.89 -2.03; O -0.66 -0.41 2.76; Ga -0.11 2.66 1.12; O -2.87 -0.13 0.57; O -1.28 -2.60 0.40; O 2.18 -1.44 -1.39; O 2.38 1.65 -0.91; O -2.25 0.24 -2.14; Ga -2.19 0.43 2.17; O 1.61 2.23 1.74; O 0.66 0.81 -3.14; O -1.65 2.21 2.07; Zn 1.15 -1.28 -2.99"}, "cell's_gap_eV": {"r²SCAN": 1.63, "HSE06": 2.77, "DD-PBE0": 3.84, "HISS": 3.74, "HSE06, relaxed": 2.82}, "calculated_static_permittivity_in_the_correction": 12.2, "charges": [{"charge": "+1", "starting_structures": "26", "it_is": "a chloride ion", "its_anions": [{"atom": "Cl", "its_metals_(and_how_many_O_each_has)": "Ga at 2.38 Å (5 O), Zn at 2.44 Å (5 O)", "Bader_charge_e": -0.65}], "from_the_chosen_site_Å": 0.27, "film's_change": {"furthest_move": "Ga by 0.78 Å", "move_over_0.5_Å": "1 Ga and 2 Zn", "bonds_broken": "2 Zn–O", "bonds_made": "1 Ga–O and 2 Zn–O"}, "atoms_within_3.5_Å_xyz": "Cl 0.00 0.00 0.00; Ga -2.00 -0.94 -0.89; Zn 0.13 -1.87 1.56; Ga 0.73 1.83 -1.93; Ga -0.27 2.65 0.85; O -0.58 2.68 -0.99; O -0.98 -0.57 2.69; O 2.00 -1.48 -1.57; O -0.95 -1.93 -2.15; O 2.33 1.68 -1.16; O -1.50 -2.71 0.25; O 1.46 2.30 1.49; O -3.08 -0.09 0.40; Ga -2.39 0.40 2.02; O -1.78 2.17 1.84; O -2.42 0.26 -2.31", "its_own_atoms'_wavenumbers_cm⁻¹": [251, 210, 193], "formation_energy_eV": {"r²SCAN": 0.84, "HSE06": 1.13, "DD-PBE0": 1.55, "HISS": 1.6, "HSE06, relaxed": 1.15}, "of_which_the_images'_correction_in_r²SCAN_eV": 0.12, "to_add_for_a_free_energy_eV": {"against": "1 bar of Cl₂ and 0.2 bar of O₂"}}, {"charge": "−1", "starting_structures": "52, of which 35 shared their charge with a band, or had no bond to hold it", "it_is": "a chloride ion, with two electrons trapped near it", "its_anions": [{"atom": "Cl", "its_metals_(and_how_many_O_each_has)": "Zn at 2.33 Å (4 O), Ga at 2.48 Å (5 O)", "Bader_charge_e": -0.67}], "trapped_electrons": {"of_the_highest_filled_level": "Ga with 3 O has 25% (and gains 0.83 e), Zn with 3 O has 12% (and gains 0.24 e), Zn with 3 O has 7% (and gains 0.13 e)", "closest_of_those_metals": "Ga–Zn at 2.68 Å, against 3.09 in the perfect film"}, "from_the_chosen_site_Å": 0.44, "film's_change": {"furthest_move": "O by 2.08 Å", "move_over_0.5_Å": "6 O, 4 Ga and 4 Zn", "bonds_broken": "2 Ga–O and 6 Zn–O", "bonds_made": "5 Ga–O and 2 Zn–O"}, "atoms_within_3.5_Å_xyz": "Cl 0.00 0.00 0.00; Zn 0.42 -1.51 1.72; Ga -2.07 -1.01 -0.93; Ga -0.19 2.80 0.57; O -0.90 -0.33 2.74; Ga 0.70 1.63 -2.33; Ga -2.28 0.58 1.89; O -0.88 -1.88 -2.21; O -0.42 2.75 -1.27; O -3.08 -0.02 0.35; O 2.16 -1.30 -1.83; O 1.51 2.50 1.28; O 2.26 1.84 -1.33; O -1.72 -2.72 0.06; O -1.72 2.34 1.57; Zn 0.72 -0.93 -3.12; O 1.69 -2.87 0.68; O -2.49 0.11 -2.38", "its_own_atoms'_wavenumbers_cm⁻¹": [250, 199, 179], "trapped_electrons'_Kohn–Sham_level_from_the_conduction_edge_eV": {"r²SCAN": -0.58, "HSE06": -1.25, "DD-PBE0": -2.21, "HISS": -1.86, "HSE06, relaxed": -1.29}, "formation_energy_eV": {"r²SCAN": 2.84, "HSE06": 2.85, "DD-PBE0": 2.47, "HISS": 2.98, "HSE06, relaxed": 2.81}, "of_which_the_images'_correction_in_r²SCAN_eV": 0.11, "to_add_for_a_free_energy_eV": {"against": "1 bar of Cl₂ and 0.2 bar of O₂"}}], "between_the_charges'_forms_in_r²SCAN_Å": {"+1 and −1": 0.3}, "levels_from_the_conduction_edge_eV": {"(+1/−1)": {"r²SCAN": 1.0, "HSE06": 0.86, "DD-PBE0": 0.46, "HISS": 0.69, "HSE06, relaxed": 0.83}}, "stablest_of_these_charges_at_the_conduction_edge,_before_any_hop": {"r²SCAN": "+1", "HSE06": "+1", "DD-PBE0": "+1", "HISS": "+1", "HSE06, relaxed": "+1"}, "those_methods_agree_on_it": true, "formation_energy_of_this_site's_bare_vacancy,_before_any_settling_elsewhere,_by_charge_eV": {"+2": {"r²SCAN": 3.32, "HSE06": 3.51, "DD-PBE0": 4.45, "HISS": 4.59, "HSE06, relaxed": 3.56}, "0": {"r²SCAN": 3.59, "HSE06": 3.38, "DD-PBE0": 3.43, "HISS": 3.66, "HSE06, relaxed": 3.37}}, "energy_of_filling_it_from_½Cl₂,_with_electrons_at_the_conduction_edge_eV": {"from charge 0 to +1": {"r²SCAN": -2.75, "HSE06": -2.25, "DD-PBE0": -1.88, "HISS": -2.05, "HSE06, relaxed": -2.22}, "from charge +2 to +1": {"r²SCAN": -2.47, "HSE06": -2.38, "DD-PBE0": -2.9, "HISS": -2.99, "HSE06, relaxed": -2.41}}, "if_it_parts_into_that_vacancy_and_a_distant_ion": {"added_ions_compared_in_this_cell": 1, "formation_energy_of_the_lowest_at_−1_eV": {"r²SCAN": -0.75, "HSE06": -0.73, "DD-PBE0": -1.27, "HISS": -1.33, "HSE06, relaxed": -0.78}, "its_sum_with_the_neutral_vacancy's_eV": {"r²SCAN": 2.84, "HSE06": 2.65, "DD-PBE0": 2.16, "HISS": 2.33, "HSE06, relaxed": 2.6}, "that_sum_over_the_searched_form_at_−1_eV": {"r²SCAN": 0.0, "HSE06": -0.2, "DD-PBE0": -0.32, "HISS": -0.65, "HSE06, relaxed": -0.21}, "level_(+1/−1)_with_that_sum,_from_the_conduction_edge_eV": {"r²SCAN": 1.0, "HSE06": 0.76, "DD-PBE0": 0.3, "HISS": 0.36, "HSE06, relaxed": 0.72}}, "notes": ["At charge +1, this is the form into which it settled while its hops were searched, 0.05 eV under the first search's lowest in r²SCAN. ", "In r²SCAN, HSE06, DD-PBE0, HISS and relaxed HSE06 it's a shallow donor here, unless the ion can leave its site behind, and this form at −1 is at most metastable."], "note_on_the_runs": "A run of rough relaxations has up to four, with the time of all and the steps of the longest.", "run_times": ["rough r²SCAN relaxations of a search, in our DFT code, 32 runs (171 atoms): 103 to 2,832 s each on 4 vCPUs (AMD EPYC, Intel Xeon).", "relaxations with a learned potential, and not DFT (171 atoms): 6 s on one shared H100.", "r²SCAN relaxation and single point, in our DFT code, 4 runs (171 atoms): 155 to 558 s each on 8 vCPUs (AMD EPYC, AMD EPYC 9755, Intel Xeon).", "single points in HSE06, DD-PBE0, HISS, with the search for lower states, in our DFT code, 2 runs (171 atoms): 45 to 56 s each on one H100.", "HSE06 relaxation and single point, in our DFT code, 2 runs (171 atoms): 30 to 34 s each on one H100.", "r²SCAN force constants by finite differences, in our DFT code, 4 runs (171 atoms): 185 to 360 s each on 8 vCPUs (AMD EPYC, AMD EPYC 9755).", "the molecule Cl₂ in each method, with its modes, in our DFT code (2 atoms): 184 s on 8 vCPUs (Intel Xeon).", "the molecule O₂ in each method, in our DFT code (2 atoms): 88 s on one H200.", "single points in HSE06, DD-PBE0, HISS, with the search for lower states, in our DFT code (171 atoms): 1,120 s on 16 vCPUs (AMD EPYC 9755).", "HSE06 relaxation and single point, in our DFT code (171 atoms): 1,030 s on 16 vCPUs (Intel Xeon Platinum 8488C).", "rough r²SCAN relaxations of a search, in our DFT code (171 atoms): 40 s on 8 vCPUs (AMD EPYC).", "r²SCAN relaxation and single point, in our DFT code (171 atoms): 12 s on one H200.", "single points in HSE06, DD-PBE0, HISS, with the search for lower states, in our DFT code (171 atoms): 53 s on one H200.", "HSE06 relaxation and single point, in our DFT code (171 atoms): 22 s on one H200.", "single points in r²SCAN, HSE06, DD-PBE0, HISS, with the search for lower states, in our DFT code (171 atoms): 122 s on one H200.", "single points in HSE06, with the search for lower states, in our DFT code (171 atoms): 40 s on one H200."]}